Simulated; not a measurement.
{"material": "amorphous SiO₂/largely crystalline HfO₂ with an oxide layer of 75% In and 25% Ti", "family": "dipole layers between amorphous silica and largely crystalline hafnia", "design": {"dopant": "In", "codopant": "Ti", "share": 25}, "added_cations_1e14_per_cm2": {"In": 5.44, "Ti": 1.81}, "method": "Learned potentials made this structure. NEP89 quenched the two films, and PET-MAD relaxed them, and then, with every mass set to 25 u, melted the middle of the stack at 5000 K, held it at 3200 K for 4.5 ps, cooled it to 1400 K in 9 ps and then to 100 K, and relaxed it. r²SCAN at 500 eV (PAW, Γ point, dipole correction) then relaxed it for up to 12 steps, towards 0.12 eV/Å. Atoms tagged 0 stayed where the potentials put them, and those tagged 2 moved as one body. The undoped stacks' and crystalline oxides' values were calculated beforehand in the DFT code, with the same PAW files. A threshold shift is the vacuum step of a blank, which is the same stack with a layer of HfO₂, less this stack's.", "check_against_measurements": "This method missed its check: for six elements, differences between mean shifts were 0.32 V off, where 0.25 was allowed and predicting no change gives 0.44. That supports a large change's direction, and not its size. The other quantities are unchecked. No measured shift was compared for In. Measured with Ti alone, in other stacks: about +0.25 V for 1 nm of its oxide (Maeng et al., Applied Physics Letters 96, 082905, 2010).", "limits": "There is no silicon channel, gate metal or fixed charge, and the layer was put at the interface by hand. The potentials have no explicit long-range electrostatics. PET-MAD's energies favour large dipoles more than r²SCAN's do, so it probably exaggerates differences between layers. The slab's free faces can set its gap. The melt's height is fixed by an assumed volume for each oxide, which the added thickness mostly repeats.", "note": "This is one small glass. Its step scatters from glass to glass by 0.6 to 1.2 V, depending on the layer, so only the mean of many is a prediction. A state's shares are as the DFT code divides it among the atoms, and another division would give other shares.", "zero_of_the_shifts": "The blank only adds HfO₂ to HfO₂, which should shift nothing, yet its vacuum step lies 0.26 ± 0.05 V from that of the stack with no layer, for an unknown cause. So the zero of these shifts is unsure by about that much, and those from the blank were mostly more negative than the measured ones. This layer's mean shift is negative from the blank and positive from the stack with no layer, so the calculation doesn't show which way it moves a threshold.", "threshold_shift_of_all_cells_V": {"mean": -0.043, "standard_error": 0.065, "cells": 127, "mean_from_the_stack_with_no_layer": 0.22}, "r2SCAN": {"vacuum_step_hafnia_less_silica_eV": -0.32, "slab_gap_eV": 3.161, "highest_filled_state_shares": {"Si": 0.0, "O": 0.94, "Hf": 0.06, "In": 0.0, "Ti": 0.0}, "lowest_empty_state_shares": {"Si": 0.01, "O": 0.44, "Hf": 0.1, "In": 0.25, "Ti": 0.2}, "threshold_shift_V": -0.077, "largest_force_left_eV_per_angstrom": 0.106, "dopants": {"In": {"effective_coordination_number": 4.8, "oxygen_bond_angstrom": 2.135, "share_of_its_oxygens_on_Si": 0.48, "share_of_its_oxygens_on_Hf": 0.64}, "Ti": {"effective_coordination_number": 4.66, "oxygen_bond_angstrom": 1.893, "share_of_its_oxygens_on_Si": 0.4, "share_of_its_oxygens_on_Hf": 0.5}}, "Si_O_Si_bridges": 40, "oxygens_on_one_Si": 16, "O_O_bonds": 0}, "structure_from_the_learned_potentials": {"cell_angstrom": [10.5, 10.5, 30.0], "elements": "Si O O Si Si Si Si O O Si Si O Si O O O O O O Si O O Si O O O O Si O Si O Si O O O O O O Si O O O Si O Si O Si Si O Si O Si Si O O Si O O O O O O O Si O Si O O O O O O O O O O Hf O O O O O O Hf Hf O Hf Hf Hf Hf O Hf O O Hf Hf Hf O O O O O O Hf Hf O O O O O O O Hf O O Hf O O O O O Hf O Hf O O O O O O O Hf O Hf O Hf Hf O O O Hf O Hf Hf O In O In In In O Ti O Ti O O O In O O In O O O O", "tags": "111001111100101010001101100110101000101010111000011100101001101101110101111211211211111112111211211121221121112122111221211122121221121121112211111111111111111111111", "positions_angstrom": [[2.296, 0.553, 13.956], [3.176, 5.215, 10.516], [4.406, 7.348, 10.885], [3.596, 3.694, 6.695], [5.059, 10.08, 8.514], [6.427, 2.28, 12.084], [3.357, 6.375, 11.631], [0.335, 1.164, 11.95], [9.843, 0.02, 9.735], [1.1, 8.361, 12.776], [6.963, 6.134, 8.282], [6.933, 4.547, 8.572], [10.126, 10.368, 11.305], [4.485, 0.013, 5.304], [5.904, 0.819, 11.728], [4.47, 0.942, 7.818], [3.402, 1.267, 13.012], [0.477, 1.61, 7.961], [4.698, 9.013, 7.367], [1.615, 8.083, 7.153], [3.985, 6.001, 13.106], [10.366, 6.087, 9.37], [4.222, 6.594, 6.647], [0.538, 5.198, 11.76], [9.015, 4.105, 10.224], [10.227, 4.294, 7.304], [6.672, 10.283, 8.681], [5.076, 8.757, 11.228], [5.092, 3.203, 12.705], [5.058, 1.201, 6.301], [10.111, 10.464, 15.064], [3.952, 9.093, 5.903], [8.87, 10.315, 12.362], [4.401, 7.62, 5.367], [2.312, 8.982, 5.944], [0.42, 6.954, 7.081], [0.164, 7.773, 13.918], [8.428, 6.353, 7.579], [3.029, 3.87, 9.602], [5.656, 6.439, 7.39], [0.386, 8.957, 11.455], [4.059, 3.789, 8.242], [3.523, 2.689, 12.269], [3.453, 2.668, 10.641], [7.692, 3.463, 9.51], [4.502, 2.638, 5.85], [7.608, 0.792, 7.782], [0.862, 3.185, 7.779], [8.03, 2.126, 8.653], [7.238, 6.836, 11.26], [2.052, 9.571, 13.356], [9.816, 5.438, 10.734], [9.959, 5.845, 7.82], [2.048, 3.235, 6.678], [8.811, 6.533, 11.431], [10.395, 0.1, 8.215], [6.87, 6.865, 9.69], [1.39, 3.783, 9.205], [3.802, 5.15, 6.046], [4.583, 9.681, 10.0], [4.794, 9.212, 12.769], [8.996, 0.065, 7.353], [1.193, 1.721, 14.259], [6.994, 6.637, 16.076], [0.916, 9.347, 7.954], [0.895, 4.324, 13.091], [6.736, 3.116, 10.753], [6.729, 8.419, 11.519], [6.688, 1.162, 6.466], [2.116, 7.264, 12.134], [2.917, 7.122, 7.562], [7.625, 2.029, 13.152], [3.715, 0.076, 20.734], [1.528, 3.316, 19.905], [6.49, 5.798, 12.241], [6.577, 0.271, 24.696], [9.623, 1.503, 13.591], [9.552, 8.532, 17.66], [8.507, 6.048, 23.056], [6.35, 1.581, 19.91], [3.976, 2.697, 20.381], [9.771, 4.007, 22.314], [8.512, 6.546, 15.426], [5.433, 10.273, 19.838], [0.59, 1.38, 16.256], [6.66, 5.297, 16.939], [5.194, 6.781, 20.047], [2.362, 7.27, 19.34], [0.053, 2.321, 21.299], [5.105, 5.848, 23.565], [4.341, 0.33, 18.155], [5.428, 2.264, 21.751], [8.875, 7.584, 20.868], [3.418, 9.439, 23.524], [0.697, 4.403, 18.35], [10.13, 5.949, 21.715], [7.444, 7.626, 22.35], [3.016, 7.565, 15.762], [6.302, 1.331, 16.02], [1.618, 2.95, 17.25], [6.489, 4.849, 24.539], [9.769, 0.809, 17.755], [0.209, 7.548, 22.82], [5.337, 9.89, 23.505], [3.109, 2.049, 18.59], [1.966, 5.793, 17.82], [7.251, 2.714, 22.606], [7.067, 6.41, 19.277], [3.446, 7.663, 21.178], [0.829, 8.284, 20.218], [1.829, 2.511, 22.44], [6.006, 6.162, 21.786], [2.581, 0.582, 22.268], [5.903, 7.918, 23.676], [7.381, 3.012, 17.834], [5.916, 3.326, 16.391], [3.634, 5.494, 19.917], [6.223, 0.303, 21.888], [4.463, 4.134, 22.542], [6.997, 4.164, 14.637], [3.351, 6.579, 24.068], [2.828, 4.141, 21.382], [4.92, 9.366, 15.79], [8.015, 8.323, 18.926], [8.386, 9.305, 22.967], [9.73, 0.839, 22.411], [1.718, 8.518, 17.885], [8.742, 2.435, 24.645], [4.459, 4.465, 15.239], [1.678, 5.674, 22.033], [4.298, 1.325, 23.092], [8.127, 1.426, 18.811], [4.173, 8.059, 18.7], [8.019, 0.963, 23.526], [6.344, 8.534, 20.505], [10.054, 9.323, 21.719], [8.143, 4.09, 23.741], [9.226, 2.706, 19.829], [9.016, 9.968, 19.906], [1.841, 0.488, 17.867], [2.301, 7.706, 22.823], [1.296, 9.638, 22.572], [3.25, 9.479, 17.024], [0.391, 9.852, 18.805], [7.006, 10.103, 18.254], [6.927, 10.106, 12.99], [1.012, 5.016, 14.587], [9.212, 4.504, 15.103], [8.133, 4.81, 18.571], [9.48, 8.511, 15.424], [2.616, 0.244, 15.534], [6.478, 10.063, 16.316], [10.013, 5.396, 19.734], [5.663, 5.025, 13.749], [4.364, 3.069, 17.565], [5.952, 6.719, 14.809], [7.51, 9.5, 14.874], [4.292, 7.932, 14.258], [9.551, 2.463, 15.52], [6.984, 7.953, 17.032], [2.693, 5.51, 15.761], [9.655, 4.688, 17.159], [2.364, 3.686, 12.797], [0.917, 0.59, 20.467], [9.956, 3.563, 13.248]]}, "structure_after_r2SCAN": {"cell_angstrom": [10.5, 10.5, 30.0], "elements": "Si O O Si Si Si Si O O Si Si O Si O O O O O O Si O O Si O O O O Si O Si O Si O O O O O O Si O O O Si O Si O Si Si O Si O Si Si O O Si O O O O O O O Si O Si O O O O O O O O O O Hf O O O O O O Hf Hf O Hf Hf Hf Hf O Hf O O Hf Hf Hf O O O O O O Hf Hf O O O O O O O Hf O O Hf O O O O O Hf O Hf O O O O O O O Hf O Hf O Hf Hf O O O Hf O Hf Hf O In O In In In O Ti O Ti O O O In O O In O O O O", "tags": "111001111100101010001101100110101000101010111000011100101001101101110101111211211211111112111211211121221121112122111221211122121221121121112211111111111111111111111", "positions_angstrom": [[2.13, 0.522, 13.921], [3.14, 5.181, 10.49], [4.317, 7.328, 10.837], [3.596, 3.694, 6.695], [5.059, 10.08, 8.514], [6.301, 2.25, 12.033], [3.257, 6.364, 11.574], [0.257, 1.085, 11.935], [9.804, 0.014, 9.708], [0.975, 8.311, 12.735], [6.963, 6.134, 8.282], [6.933, 4.547, 8.572], [10.016, 10.318, 11.276], [4.485, 0.013, 5.304], [5.769, 0.796, 11.668], [4.47, 0.942, 7.818], [3.271, 1.229, 13.009], [0.477, 1.61, 7.961], [4.698, 9.013, 7.367], [1.615, 8.083, 7.153], [3.838, 5.972, 13.054], [10.324, 6.081, 9.381], [4.222, 6.594, 6.647], [0.465, 5.189, 11.758], [8.974, 4.085, 10.233], [10.227, 4.294, 7.304], [6.672, 10.283, 8.681], [4.982, 8.728, 11.209], [4.966, 3.162, 12.644], [5.058, 1.201, 6.301], [9.951, 10.399, 14.971], [3.952, 9.093, 5.903], [8.719, 10.306, 12.276], [4.401, 7.62, 5.367], [2.312, 8.982, 5.944], [0.42, 6.954, 7.081], [0.058, 7.705, 13.883], [8.428, 6.353, 7.579], [3.016, 3.84, 9.586], [5.656, 6.439, 7.39], [0.22, 8.884, 11.431], [4.059, 3.789, 8.242], [3.406, 2.631, 12.234], [3.383, 2.61, 10.605], [7.659, 3.449, 9.51], [4.502, 2.638, 5.85], [7.608, 0.792, 7.782], [0.862, 3.185, 7.779], [8.03, 2.126, 8.653], [7.151, 6.816, 11.249], [1.914, 9.535, 13.308], [9.748, 5.431, 10.736], [9.959, 5.845, 7.82], [2.048, 3.235, 6.678], [8.722, 6.498, 11.442], [10.395, 0.1, 8.215], [6.842, 6.888, 9.67], [1.39, 3.783, 9.205], [3.802, 5.15, 6.046], [4.54, 9.661, 9.973], [4.659, 9.192, 12.735], [8.996, 0.065, 7.353], [1.032, 1.697, 14.227], [6.804, 6.561, 15.991], [0.916, 9.347, 7.954], [0.777, 4.262, 13.062], [6.668, 3.091, 10.722], [6.626, 8.385, 11.531], [6.688, 1.162, 6.466], [2.019, 7.272, 12.048], [2.917, 7.122, 7.562], [7.477, 1.977, 13.12], [3.42, 0.024, 20.648], [1.2, 3.241, 19.817], [6.363, 5.758, 12.169], [6.24, 0.186, 24.6], [9.484, 1.458, 13.524], [9.285, 8.458, 17.59], [8.17, 5.962, 22.96], [6.059, 1.5, 19.826], [3.666, 2.643, 20.271], [9.434, 3.922, 22.219], [8.324, 6.495, 15.341], [5.143, 10.183, 19.765], [0.374, 1.322, 16.206], [6.464, 5.208, 16.83], [4.892, 6.685, 19.948], [2.054, 7.211, 19.254], [-0.276, 2.244, 21.221], [4.768, 5.762, 23.47], [4.074, 0.282, 18.086], [5.088, 2.184, 21.658], [8.558, 7.497, 20.782], [3.081, 9.354, 23.428], [0.44, 4.341, 18.248], [9.797, 5.868, 21.635], [7.107, 7.54, 22.254], [2.831, 7.496, 15.71], [6.112, 1.245, 15.941], [1.387, 2.904, 17.159], [6.153, 4.764, 24.444], [9.493, 0.75, 17.66], [-0.127, 7.463, 22.724], [5.0, 9.805, 23.41], [2.876, 1.994, 18.481], [1.698, 5.741, 17.73], [6.914, 2.629, 22.511], [6.768, 6.298, 19.197], [3.123, 7.583, 21.086], [0.523, 8.22, 20.128], [1.492, 2.425, 22.345], [5.668, 6.073, 21.685], [2.245, 0.497, 22.173], [5.566, 7.833, 23.58], [7.108, 2.93, 17.749], [5.701, 3.248, 16.279], [3.316, 5.415, 19.829], [5.886, 0.218, 21.793], [4.126, 4.049, 22.447], [6.824, 4.112, 14.546], [3.014, 6.494, 23.972], [2.495, 4.064, 21.29], [4.699, 9.312, 15.738], [7.742, 8.224, 18.845], [8.049, 9.22, 22.872], [9.393, 0.754, 22.315], [1.437, 8.472, 17.799], [8.405, 2.349, 24.55], [4.283, 4.4, 15.131], [1.341, 5.588, 21.938], [3.961, 1.24, 22.997], [7.823, 1.335, 18.715], [3.882, 8.007, 18.621], [7.683, 0.878, 23.431], [6.043, 8.434, 20.422], [9.72, 9.241, 21.638], [7.807, 4.005, 23.645], [8.894, 2.63, 19.744], [8.717, 9.889, 19.814], [1.576, 0.431, 17.808], [1.964, 7.621, 22.728], [0.959, 9.552, 22.476], [3.013, 9.4, 16.978], [0.11, 9.801, 18.733], [6.721, 10.006, 18.185], [6.786, 10.103, 12.97], [0.87, 4.936, 14.557], [9.019, 4.437, 15.025], [7.874, 4.704, 18.52], [9.313, 8.443, 15.352], [2.422, 0.199, 15.498], [6.27, 9.974, 16.247], [9.762, 5.334, 19.641], [5.505, 4.998, 13.672], [4.135, 3.008, 17.447], [5.774, 6.671, 14.721], [7.339, 9.42, 14.832], [4.099, 7.9, 14.198], [9.358, 2.406, 15.433], [6.742, 7.856, 16.966], [2.535, 5.438, 15.724], [9.384, 4.601, 17.087], [2.242, 3.626, 12.745], [0.602, 0.52, 20.396], [9.825, 3.514, 13.166]]}, "run_times": ["melt and quench of 2 cells with the learned potential PET-MAD, 64 runs (165 atoms): 2,012 to 5,506 s each on 4 vCPUs (AMD EPYC, Intel Xeon).", "r²SCAN relaxation, 127 runs (165 atoms): 102 to 1,129 s each on 16 vCPUs (AMD EPYC, Intel Xeon).", "HSE06 single point, 4 runs (165 atoms): 474 to 1,427 s each on 16 vCPUs (AMD EPYC, Intel Xeon)."]}